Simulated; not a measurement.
{"formula": "ZnBeSe2", "space_group": "Pmc2_1", "property": "surface energy and band edges", "of": {"face": "(0 1 0)", "termination": "Se, with Be at 0.09 Å beneath it as cut"}, "method": {"name": "r²SCAN on a slab, with HSE06 for the band edges that are marked so", "program": "dft", "known_error": "In our tests on ten faces, ionisation energies were on average 0.4 eV off in HSE06 and 0.8 in r²SCAN, and up to 1.1 and 1.7 too low (MgO), and seven faces' affinities 0.3 and 0.4 eV off on average, and up to 0.9 and 1.2; the surface energy is untested."}, "notes": ["The band edges are the crystal's own, and leave out the face's states in the gap.", "The cut breaks 8.4 Be–Se (2.23 Å) bonds per nm², for the two new faces together.", "The slab is bare and stoichiometric. A learned potential (PET-OMat) chose its cut and starting positions, from which r²SCAN relaxed it, with its middle held. A reconstruction may have been missed.", "The remaining notes are on the crystal's structure and ground state.", "The gap in r²SCAN is typically 20 to 30% too narrow, by our tests."], "values": {"surface_energy_J_per_m2": 0.42, "ionisation_energy_eV": 6.02, "electron_affinity_eV": 3.04, "ionisation_energy_hse06_eV": 6.34, "electron_affinity_hse06_eV": 2.87, "gap_at_face_eV": 2.87, "filled_surface_states_above_valence_top_eV": 0.11, "tensile_surface_stress_averaged_over_directions_N_per_m": 0.3, "outer_atoms_move_out_from_slab_middle_A": {"Se": 0.11}}, "structure": {"cell": {"a": 3.802, "b": 6.64, "c": 6.288}, "sites": [["Zn", "2a", 0, 0.171, 0], ["Be", "2b", 0.5, 0.3395, 0.4964], ["Se", "2a", 0, 0.1822, 0.3883], ["Se", "2b", 0.5, 0.3525, 0.8543]], "relaxed_in": "r²SCAN", "starting_structure": "a calculated one from the Alexandria database", "slab": {"atoms": 24, "thickness_A": 19.9, "surface_cell": {"a": 3.8, "b": 6.29, "gamma": 90.0}}}, "ground_state": {"method": "r²SCAN", "program": "dft", "energy_above_hull_meV_per_atom": 23, "magnetic_order": "none"}, "notes_on_the_results": {"notes": ["Another cut of this face gives 0.47 J/m²."]}, "run_times": {"this_property": ["The learned potential PET-OMat, first guess at the structure, which DFT may not use (8 atoms): 8 s on 4 vCPUs (AMD EPYC).", "The learned potential PET-OMat, screening and relaxations of candidate slabs, 3 runs (at most 128 atoms): from 19 s (1 face) to 3.9 min (13 faces) on 16 vCPUs, summing to 4.7 min.", "r²SCAN single point, 3 runs (cell with vacuum): from 14 s to 40 s (both of those: 40 atoms, 16 k-points) on 16 vCPUs, summing to 90 s.", "r²SCAN single point, 13 runs: from 11 s (8 atoms, 112 k-points) to 68 s (24 atoms, 16 k-points, cell with vacuum) on 4 vCPUs (Intel Xeon), summing to 7.5 min.", "r²SCAN relaxation in a fixed cell, 6 runs (cell with vacuum): from 15 s (24 atoms, 15 k-points, 4 steps) to 31 s (48 atoms, 9 k-points, 6 steps) on 16 vCPUs (Intel Xeon), summing to 2.5 min.", "r²SCAN relaxation in a fixed cell, 2 runs (16 atoms, 15 k-points, cell with vacuum, 4 steps): 28 to 36 s each on 4 vCPUs (Intel Xeon).", "r²SCAN single point with band energies, 4 runs (cell with vacuum): from 29 s (24 atoms, 24 k-points, bands at 26 k-points) to 89 s (48 atoms, 12 k-points, bands at 16 k-points) on 16 vCPUs (Intel Xeon), summing to 4.0 min.", "r²SCAN single point with band energies (8 atoms, 54 k-points, bands at 1 k-point): 8 s on 4 vCPUs (Intel Xeon).", "HSE06 single point with band energies (8 atoms, 54 k-points, bands at 3 k-points): 13 s on 16 vCPUs (Intel Xeon).", "HSE06 single point, 4 runs (cell with vacuum): from 10 s (24 atoms, 4 k-points) to 59 s (32 atoms, 4 k-points) on 16 vCPUs, summing to 2.6 min.", "Together these used 4.7 vCPU-hours.", "These runs were for 4 cuts of its faces together."]}}